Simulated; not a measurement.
{"formula": "AgScS2", "space_group": "P-3m1", "property": "point defect", "of": {"defect": "Cl on S's site"}, "method": {"name": "HSE06 supercell at one k-point, with the atoms held where r²SCAN left them after a search in PBEsol, and corrected for its size", "program": "VASP 6.6.1, with our DFT code for the band gap and the permittivities, and pydefect 0.10.1 for the correction"}, "notes": ["Charges from +1 to −1 were calculated, in a supercell of 48 atoms whose images lie 9.8 Å apart. There, at one mean-value k-point, away from Γ, VASP relaxed ten defect structures with PBEsol, and then, with r²SCAN, the best at each charge that the defect held. A relaxation stops, often at its first step in the second functional, once it is predicted to gain under 4 meV more in the first or 8 meV in the second, and that gain is counted. One that runs out of steps may have up to 50 meV left. The size correction (after Kumagai and Oba) uses a static permittivity of 15 to 30 by axis.", "Only the nearest neighbours are listed, so longer bonds may be left out.", "A shallow level's depth isn't the hybrid's own, since the model takes its mass and permittivity from the study in r²SCAN.", "The remaining notes are on the crystal's structure and ground state.", "r²SCAN puts Cu's and Ag's filled d levels too high, so such a compound's gap is typically 0.6 to 1.1 eV too narrow, and can close."], "caution": "Some of these results are doubtful; see the notes after them.", "values": {"host_band_gap_eV": 1.94, "stable_charges": [1, 0], "further_charges_may_be_stable": true, "transition_levels": [{"charges": "+1/0", "above_valence_band_eV": 1.92, "below_conduction_band_eV": 0.01, "kind": "shallow donor"}]}, "structure": {"cell": {"a": 3.718, "c": 6.434}, "sites": [["Ag", "1a", 0, 0, 0], ["Sc", "1b", 0, 0, 0.5], ["S", "2d", "1/3", "2/3", 0.2739]], "relaxed_in": "r²SCAN", "starting_structure": "a calculated one from the Open Quantum Materials Database"}, "ground_state": {"method": "r²SCAN", "program": "our DFT code", "energy_above_hull_meV_per_atom": 0, "magnetic_order": "none"}, "notes_on_the_results": {"notes": ["VASP then ran HSE06 on two of the defect's structures and on the perfect cell, with the atoms held. Those are the states that were stable in r²SCAN or might become so, and the hybrid hasn't tested any other charge. The valence-band top is the perfect cell's highest level, moved by r²SCAN's step from its k-point to the true top, and the gap of 1.9 eV is HSE06's by our DFT code.", "As the Fermi level rises through the gap, the defect's charge goes from +1 to 0. (+1/0) is shallow: no deeper state of its electron was found, and a hydrogen-like model with a calculated band mass of 0.57 free-electron masses binds it by roughly 0.013 eV. No negative state was found to be stable in the gap.", "Counting from the valence-band top, the study from r²SCAN's energies, in the same gap, has (+1/0) shallow, about 0.013 eV from the conduction-band bottom by a hydrogen-like model.", "At a charge of +1, it has 3 Sc at 2.65 Å and 3 Ag at 3.07 Å, where S had 3 Sc at 2.59 Å and 3 Ag at 2.78 Å.", "In HSE06 some of the charge is in a band at a charge of 0, so that state is left out.", "At a charge of −1 the extra electrons spread widely from each of the search's usual starting structures that settled in PBEsol, whose conduction band lies too low. So four distorted starting structures were relaxed again at a k-point where that band lies 0.09 eV higher. None gave a settled structure with those electrons localised in the gap. A DX centre isn't ruled out.", "These further numbers aren't settled. A state at a charge of 0 isn't counted, since some of the charge is in a band. If it is counted, then by HSE06's own states, at +1 and 0, (+1/0) lies 0.27 eV inside the conduction band. The energy of so spread an electron depends on the cell. At its one k-point, the perfect crystal's lowest empty level lies 0.50 eV above the conduction-band bottom, and the electron gains up to 0.14 eV by exchange with itself.", "Another form of this crystal is 4 meV per atom lower, so this one may be unstable to a distortion that this supercell can't hold."], "on_the_method": {"known_error": "Twenty donors' levels were 0.13 eV from measured ones on average, but the eight deeper than 0.1 eV were 0.3 off and the worst 1.2."}}, "run_times": {"this_property": ["Our DFT code, r²SCAN single point (4 atoms, 144 k-points): 7 s on 4 vCPUs (Intel Xeon).", "Our DFT code, HSE06 single point with band energies (4 atoms, 243 k-points, bands at 3 k-points): 30 s on 16 vCPUs (Intel Xeon).", "Our DFT code, r²SCAN single point with band energies (4 atoms, 288 k-points, bands at 4 k-points): 8 s on 4 vCPUs (Intel Xeon).", "Our DFT code, r²SCAN DFPT Γ-point phonons, permittivity and Born charges with their ground state (4 atoms, 243 k-points, further k-points of its own for the field's response): 41 s on 4 vCPUs (AMD EPYC).", "Our DFT code, r²SCAN DFPT Γ-point phonons with their ground state (4 atoms, 972 k-points): 13 s on 16 vCPUs (AMD EPYC).", "pydefect, finite-size charge corrections, 10 runs: 2 s each on 4 vCPUs (AMD EPYC), summing to 20 s.", "Its runs, timed or not, include those on the perfect crystal, and the semilocal search for the defect's structures."]}}